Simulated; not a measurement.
{"formula": "TiFe3", "space_group": "P4/mmm", "property": "relaxed structure and formation energy", "method": {"name": "r²SCAN", "program": "dft", "known_error": "On magnetic metals in our tests, it missed measured formation enthalpies by 0.08 eV per atom and volumes by 2% on average. Its competing phases and elements may have used any of our builds. Put on one zero, their energies agreed within 0.13 meV per atom in nine of ten, but about one magnetic run in fifty ended in another state."}, "notes": ["A learned potential took the relaxation's first steps, and DFT finished it. No distortion of lower symmetry was looked for, except any that an order of spins or orbitals brings, so the crystal may be unstable against one.", "The hull is built from a list of measured and predicted phases of these elements, in the same method. Most of those were relaxed by a learned potential and then loosely by DFT, which in a few left the potential's cell as it was.", "In our tests the cohesive energies of 22 transition metals missed by 0.4 eV per atom on average, and a compound carries its elements' errors in proportion.", "The states at the Fermi level are averaged over about 0.1 eV.", "A label such as Fe1 counts that element's sites, in the structure's order.", "The formation energy is relative to ω-Ti (lower in r²SCAN than its usual form) and ferromagnetic bcc Fe.", "r²SCAN puts the magnetic metals Cr, Fe and Co too low in energy beside many of their compounds, so one that has been made can seem unstable, most of all where that element is among its competing phases. In our tests, the formation energies of CoSb, Co₂P, Zr₂Co, HfCo₂, FeGe, FeSi and Cr₃Si lay about 0.1 to 0.2 eV per atom above measured ones, but those of Pt's alloys with Cr or Fe (CrPt₃, FePt, FePt₃ and Fe₃Pt) lay about as far below.", "r²SCAN can give a metal moments that are too large, or that the real one lacks, and can choose the wrong order."], "values": {"formation_energy_eV_per_atom": -0.121, "energy_above_hull_meV_per_atom": 43, "cohesive_energy_eV_per_atom": 4.79, "band_gap_eV": 0.0, "states_at_fermi_level_per_eV_per_atom": 0.54, "unenhanced_sommerfeld_coefficient_mJ_per_K2_per_mol_of_atoms": 1.28, "density_g_per_cm3": 7.2, "volume_Å3_per_atom": 12.43, "magnetic_order": "ferrimagnetic", "kind_of_order_is_decided_in_this_method": true, "net_moment_μB_per_formula_unit": 5.46, "dimensions_of_bonding": 3, "is_polar": false, "nearest_neighbours_Å": {"Fe–Fe": 2.53, "Ti–Fe": 2.53}, "neighbours": {"Ti": "12 Fe (8 at 2.53 and 4 at 2.85 Å) and 2 Ti at 3.07 Å", "Fe1": "8 Fe at 2.53 Å and 4 Ti at 2.85 Å", "Fe2": "4 Ti at 2.53 Å and 8 Fe (4 at 2.53 and 4 at 2.85 Å)"}, "lowest_mixture_of_other_formulas": [{"formula": "TiFe2", "space_group": "Fd-3m", "share_of_atoms": 0.75, "formation_energy_eV_per_atom": -0.218, "structure_is_by_analogy": true}, {"formula": "Fe", "share_of_atoms": 0.25}], "energy_above_that_mixture_meV_per_atom": 43}, "structure": {"cell": {"a": 4.026, "c": 3.067}, "sites": [["Ti", "1a", 0, 0, 0], ["Fe", "1c", 0.5, 0.5, 0], ["Fe", "2e", 0, 0.5, 0.5]], "relaxed_in": "r²SCAN", "before_relaxation": {"source": "a calculated one from the Alexandria database", "space_group": "P4/mmm", "cell": {"a": 4.033, "c": 3.008}, "sites": [["Ti", "1a", 0, 0, 0], ["Fe", "1c", 0.5, 0.5, 0], ["Fe", "2e", 0, 0.5, 0.5]]}}, "notes_on_the_results": {"notes": ["The TiFe₂ in the mixture lies 7 meV per atom below a measured form, which is in space group P6_3/mmc (COD 1539904).", "Another structure of this formula, one from OQMD in space group Fm-3m, lies 4 meV per atom above the crystal, which counts as a tie, and has nearly the same volume."]}, "run_times": {"relaxation_and_ground_state": ["The learned potential PET-OMat, first guess at the structure, which DFT may not use (4 atoms): 12 s on 4 vCPUs (AMD EPYC).", "r²SCAN single point, 2 runs (4 atoms, spin-polarised): 8 s (180 k-points) and 15 s (588 k-points, light settings) on 4 vCPUs (Intel Xeon).", "r²SCAN relaxation (4 atoms, 784 k-points, spin-polarised, 6 steps): 16 s on 4 vCPUs (Intel Xeon).", "r²SCAN relaxation, 2 runs (spin-polarised): 13 s (8 atoms, 384 k-points, 9 steps) and 22 s (4 atoms, 4,312 k-points, 6 steps) on 16 vCPUs.", "r²SCAN single point, 19 runs (light settings): from 4 s (4 atoms, 576 k-points) to 15 s (8 atoms, 288 k-points, spin-polarised) on 4 vCPUs (Intel Xeon), summing to 3.1 min.", "r²SCAN single point (8 atoms, 864 k-points, spin-polarised): 11 s on 16 vCPUs (AMD EPYC).", "r²SCAN single point with band energies (4 atoms, 4,312 k-points, bands at 373 k-points, spin-polarised): 12 s on 16 vCPUs (Intel Xeon).", "Together these used 31 vCPU-minutes."]}}